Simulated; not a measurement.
{"series": "On fluorinated β-Ga₂O₃(010), with 11.6 F per nm², one Ga atom takes one CH₃ after another", "what_changes": "their number", "about": "These values are gathered from the members' own records, and the series may have further members that aren't given here. A pair of members is compared in the methods that have both. The methods disagree on it if two put it in opposite orders, each by more than any stated margin, and it's otherwise too close to tell if one is within that margin. Signs are counted likewise. A percentage is null where the mean size is within the margin. Agreement between methods doesn't show that they're right.", "quantities": [{"quantity": "the energy to take up the last ligand from its acid, in eV", "methods_and_checks": ["A model of a step in thermal atomic layer etching. Materials and reagents are varied systematically, so this pair needn't be a known or workable etch. Each value is the energy of its equation's right side less the left, so a large positive one is a very unfavourable step. What isn't in square brackets is a gas. Each gas is the one written molecule, though some would condense or form dimers, as those of Al and Ga do strongly. Plane-wave PAW DFT, with no zero-point terms. Learned potentials proposed the structures, r²SCAN+rVV10 converged them, and any other method is a single point on those. RPBE has no dispersion term, so can put a state that dispersion binds, as it does a large adsorbed molecule, far too high. This sort missed our check against the temperatures at which chlorosilanes and TiCl₄ begin to etch fluoride powders, which tests only an order. Over 17 cases, the energy of an atom's whole removal from one flat face in r²SCAN+rVV10 put 28 of 38 like pairs (74%) in the measured order, where the mark was 75% and chance gives 50%. Those cases rest on seven slabs, and no other ligand or sort of surface was tested. With two or more ligands on the atom, one search alone can miss a far lower form. "], "members": [{"member": "1", "note": "[surface] + CH₄ → [Ga with 1 CH₃] + HF. With 1 CH₃, 3 of the surface's own F have gone to new sites, and that state's energy includes this, on which the methods can differ much. The whole face can rebuild to a lower form.", "r²SCAN+rVV10": 1.06, "HSE06-D3(BJ)": 0.69, "rev-vdW-DF2": 0.76, "RPBE": 0.57, "ωB97M-V": 1.0}, {"member": "2", "note": "[Ga with 1 CH₃] + CH₄ → [Ga with 2 CH₃] + HF. With 1 CH₃, 3 of the surface's own F have gone to new sites, and that state's energy includes this, on which the methods can differ much. With 2 CH₃, the Ga atom has moved 4.6 Å from its site, and is already partly removed. By a learned potential, the surface with 2 CH₃ on its Ga atom and 2 F fewer is metastable by about 1.4 eV. The whole face can rebuild to a lower form.", "r²SCAN+rVV10": 2.23, "HSE06-D3(BJ)": 1.91, "rev-vdW-DF2": 1.9, "ωB97M-V": 2.11}, {"member": "3", "note": "[Ga with 2 CH₃] + CH₄ → [Ga with 3 CH₃] + HF. With 2 CH₃, the Ga atom has moved 4.6 Å from its site, and is already partly removed. With 3 CH₃, the Ga atom has moved 5.5 Å from its site, and is already partly removed. With 3 CH₃, a ligand is mainly bonded to a neighbouring Ga atom. By DFT, the surface with 3 CH₃ on its Ga atom and 3 F fewer is metastable by about 1.5 eV. The whole face can rebuild to a lower form.", "r²SCAN+rVV10": 2.1, "HSE06-D3(BJ)": 1.88, "rev-vdW-DF2": 1.82, "ωB97M-V": 2.05}]}, {"quantity": "the energy for the atom to leave with its ligands, in eV", "methods_and_checks": ["A model of a step in thermal atomic layer etching. Materials and reagents are varied systematically, so this pair needn't be a known or workable etch. Each value is the energy of its equation's right side less the left, so a large positive one is a very unfavourable step. What isn't in square brackets is a gas. Each gas is the one written molecule, though some would condense or form dimers, as those of Al and Ga do strongly. Plane-wave PAW DFT, with no zero-point terms. Learned potentials proposed the structures, r²SCAN+rVV10 converged them, and any other method is a single point on those. RPBE has no dispersion term, so can put a state that dispersion binds, as it does a large adsorbed molecule, far too high. This sort missed our check against the temperatures at which chlorosilanes and TiCl₄ begin to etch fluoride powders, which tests only an order. Over 17 cases, the energy of an atom's whole removal from one flat face in r²SCAN+rVV10 put 28 of 38 like pairs (74%) in the measured order, where the mark was 75% and chance gives 50%. Those cases rest on seven slabs, and no other ligand or sort of surface was tested. With two or more ligands on the atom, one search alone can miss a far lower form. "], "members": [{"member": "1", "note": "[Ga with 1 CH₃] → [vacancy] + GaF₂(CH₃). With 1 CH₃, 3 of the surface's own F have gone to new sites, and that state's energy includes this, on which the methods can differ much. In r²SCAN+rVV10 the vacancy can heal by 1.2 eV. The whole face can rebuild to a lower form.", "r²SCAN+rVV10": 4.47, "HSE06-D3(BJ)": 4.11, "rev-vdW-DF2": 3.69, "RPBE": 2.13, "ωB97M-V": 4.38}, {"member": "2", "note": "[Ga with 2 CH₃] → [vacancy] + GaF(CH₃)₂. With 2 CH₃, the Ga atom has moved 4.6 Å from its site, and is already partly removed. By a learned potential, the surface with 2 CH₃ on its Ga atom and 2 F fewer is metastable by about 1.4 eV. In r²SCAN+rVV10 the vacancy can heal by 1.2 eV. The whole face can rebuild to a lower form.", "r²SCAN+rVV10": 3.31, "HSE06-D3(BJ)": 3.16, "rev-vdW-DF2": 2.8, "ωB97M-V": 3.27}, {"member": "3", "note": "[Ga with 3 CH₃] → [vacancy] + Ga(CH₃)₃. With 3 CH₃, the Ga atom has moved 5.5 Å from its site, and is already partly removed. With 3 CH₃, a ligand is mainly bonded to a neighbouring Ga atom. By DFT, the surface with 3 CH₃ on its Ga atom and 3 F fewer is metastable by about 1.5 eV. In r²SCAN+rVV10 the vacancy can heal by 1.2 eV. The whole face can rebuild to a lower form.", "r²SCAN+rVV10": 2.62, "HSE06-D3(BJ)": 2.56, "rev-vdW-DF2": 2.34, "RPBE": 1.33, "ωB97M-V": 2.55}]}, {"quantity": "the energy of the whole removal from this site, in eV", "methods_and_checks": ["A model of a step in thermal atomic layer etching. Materials and reagents are varied systematically, so this pair needn't be a known or workable etch. Each value is the energy of its equation's right side less the left, so a large positive one is a very unfavourable step. What isn't in square brackets is a gas. Each gas is the one written molecule, though some would condense or form dimers, as those of Al and Ga do strongly. Plane-wave PAW DFT, with no zero-point terms. Learned potentials proposed the structures, r²SCAN+rVV10 converged them, and any other method is a single point on those. RPBE has no dispersion term, so can put a state that dispersion binds, as it does a large adsorbed molecule, far too high. This sort missed our check against the temperatures at which chlorosilanes and TiCl₄ begin to etch fluoride powders, which tests only an order. Over 17 cases, the energy of an atom's whole removal from one flat face in r²SCAN+rVV10 put 28 of 38 like pairs (74%) in the measured order, where the mark was 75% and chance gives 50%. Those cases rest on seven slabs, and no other ligand or sort of surface was tested. With two or more ligands on the atom, one search alone can miss a far lower form. "], "members": [{"member": "1", "note": "[surface] + CH₄ → [vacancy] + GaF₂(CH₃) + HF. In r²SCAN+rVV10 the vacancy can heal by 1.2 eV. The whole face can rebuild to a lower form.", "r²SCAN+rVV10": 5.53, "HSE06-D3(BJ)": 4.81, "rev-vdW-DF2": 4.45, "RPBE": 2.71, "ωB97M-V": 5.39}, {"member": "2", "note": "[surface] + 2 CH₄ → [vacancy] + GaF(CH₃)₂ + 2 HF. In r²SCAN+rVV10 the vacancy can heal by 1.2 eV. The whole face can rebuild to a lower form.", "r²SCAN+rVV10": 6.6, "HSE06-D3(BJ)": 5.77, "rev-vdW-DF2": 5.46, "RPBE": 3.72, "ωB97M-V": 6.39}, {"member": "3", "note": "[surface] + 3 CH₄ → [vacancy] + Ga(CH₃)₃ + 3 HF. In r²SCAN+rVV10 the vacancy can heal by 1.2 eV. The whole face can rebuild to a lower form.", "r²SCAN+rVV10": 8.01, "HSE06-D3(BJ)": 7.04, "rev-vdW-DF2": 6.82, "RPBE": 5.08, "ωB97M-V": 7.71}], "agreement": {"margin": 0.03, "all methods but RPBE": {"on_each_member's_sign": {"agree": 3, "disagree": 0}, "on_each_pair's_order": {"agree": 3, "disagree": 0}}, "all methods": {"on_each_member's_sign": {"agree": 3, "disagree": 0}, "on_each_pair's_order": {"agree": 3, "disagree": 0}}, "HSE06-D3(BJ) against r²SCAN+rVV10": {"on_each_member's_sign": {"agree": 3, "disagree": 0}, "on_each_pair's_order": {"agree": 3, "disagree": 0}, "mean_difference": -0.84, "mean_absolute_difference_as_percent_of_the_mean_size": 12.5, "mean_absolute_difference_in_changes_between_members_as_percent_of_their_mean_size": 10.1}, "rev-vdW-DF2 against r²SCAN+rVV10": {"on_each_member's_sign": {"agree": 3, "disagree": 0}, "on_each_pair's_order": {"agree": 3, "disagree": 0}, "mean_difference": -1.14, "mean_absolute_difference_as_percent_of_the_mean_size": 16.9, "mean_absolute_difference_in_changes_between_members_as_percent_of_their_mean_size": 4.4}, "ωB97M-V against r²SCAN+rVV10": {"on_each_member's_sign": {"agree": 3, "disagree": 0}, "on_each_pair's_order": {"agree": 3, "disagree": 0}, "mean_difference": -0.217, "mean_absolute_difference_as_percent_of_the_mean_size": 3.2, "mean_absolute_difference_in_changes_between_members_as_percent_of_their_mean_size": 6.5}, "RPBE against r²SCAN+rVV10": {"on_each_member's_sign": {"agree": 3, "disagree": 0}, "on_each_pair's_order": {"agree": 3, "disagree": 0}, "mean_difference": -2.88, "mean_absolute_difference_as_percent_of_the_mean_size": 42.9, "mean_absolute_difference_in_changes_between_members_as_percent_of_their_mean_size": 4.4}}}, {"quantity": "the energy to take up the last ligand from another reagent, in eV", "methods_and_checks": ["A model of a step in thermal atomic layer etching. Materials and reagents are varied systematically, so this pair needn't be a known or workable etch. Each value is the energy of its equation's right side less the left, so a large positive one is a very unfavourable step. What isn't in square brackets is a gas. Each gas is the one written molecule, though some would condense or form dimers, as those of Al and Ga do strongly. Plane-wave PAW DFT, with no zero-point terms. Learned potentials proposed the structures, r²SCAN+rVV10 converged them, and any other method is a single point on those. RPBE has no dispersion term, so can put a state that dispersion binds, as it does a large adsorbed molecule, far too high. This sort missed our check against the temperatures at which chlorosilanes and TiCl₄ begin to etch fluoride powders, which tests only an order. Over 17 cases, the energy of an atom's whole removal from one flat face in r²SCAN+rVV10 put 28 of 38 like pairs (74%) in the measured order, where the mark was 75% and chance gives 50%. Those cases rest on seven slabs, and no other ligand or sort of surface was tested. With two or more ligands on the atom, one search alone can miss a far lower form. "], "members": [{"member": "1", "note": "[surface] + Al(CH₃)₃ → [Ga with 1 CH₃] + AlF(CH₃)₂. With 1 CH₃, 3 of the surface's own F have gone to new sites, and that state's energy includes this, on which the methods can differ much. The whole face can rebuild to a lower form.", "r²SCAN+rVV10": -1.11, "HSE06-D3(BJ)": -1.35, "rev-vdW-DF2": -1.34, "RPBE": -1.49, "ωB97M-V": -1.11}, {"member": "2", "note": "[Ga with 1 CH₃] + Al(CH₃)₃ → [Ga with 2 CH₃] + AlF(CH₃)₂. With 1 CH₃, 3 of the surface's own F have gone to new sites, and that state's energy includes this, on which the methods can differ much. With 2 CH₃, the Ga atom has moved 4.6 Å from its site, and is already partly removed. By a learned potential, the surface with 2 CH₃ on its Ga atom and 2 F fewer is metastable by about 1.4 eV. The whole face can rebuild to a lower form.", "r²SCAN+rVV10": 0.06, "HSE06-D3(BJ)": -0.12, "rev-vdW-DF2": -0.21, "ωB97M-V": -0.01}, {"member": "3", "note": "[Ga with 2 CH₃] + Al(CH₃)₃ → [Ga with 3 CH₃] + AlF(CH₃)₂. With 2 CH₃, the Ga atom has moved 4.6 Å from its site, and is already partly removed. With 3 CH₃, the Ga atom has moved 5.5 Å from its site, and is already partly removed. With 3 CH₃, a ligand is mainly bonded to a neighbouring Ga atom. By DFT, the surface with 3 CH₃ on its Ga atom and 3 F fewer is metastable by about 1.5 eV. The whole face can rebuild to a lower form.", "r²SCAN+rVV10": -0.08, "HSE06-D3(BJ)": -0.16, "rev-vdW-DF2": -0.28, "ωB97M-V": -0.07}]}, {"quantity": "the energy of the whole removal from this site by that reagent, in eV", "methods_and_checks": ["A model of a step in thermal atomic layer etching. Materials and reagents are varied systematically, so this pair needn't be a known or workable etch. Each value is the energy of its equation's right side less the left, so a large positive one is a very unfavourable step. What isn't in square brackets is a gas. Each gas is the one written molecule, though some would condense or form dimers, as those of Al and Ga do strongly. Plane-wave PAW DFT, with no zero-point terms. Learned potentials proposed the structures, r²SCAN+rVV10 converged them, and any other method is a single point on those. RPBE has no dispersion term, so can put a state that dispersion binds, as it does a large adsorbed molecule, far too high. This sort missed our check against the temperatures at which chlorosilanes and TiCl₄ begin to etch fluoride powders, which tests only an order. Over 17 cases, the energy of an atom's whole removal from one flat face in r²SCAN+rVV10 put 28 of 38 like pairs (74%) in the measured order, where the mark was 75% and chance gives 50%. Those cases rest on seven slabs, and no other ligand or sort of surface was tested. With two or more ligands on the atom, one search alone can miss a far lower form. "], "members": [{"member": "1", "note": "[surface] + Al(CH₃)₃ → [vacancy] + GaF₂(CH₃) + AlF(CH₃)₂. In r²SCAN+rVV10 the vacancy can heal by 1.2 eV. The whole face can rebuild to a lower form.", "r²SCAN+rVV10": 3.36, "HSE06-D3(BJ)": 2.77, "rev-vdW-DF2": 2.35, "RPBE": 0.65, "ωB97M-V": 3.27}, {"member": "2", "note": "[surface] + 2 Al(CH₃)₃ → [vacancy] + GaF(CH₃)₂ + 2 AlF(CH₃)₂. In r²SCAN+rVV10 the vacancy can heal by 1.2 eV. The whole face can rebuild to a lower form.", "r²SCAN+rVV10": 2.26, "HSE06-D3(BJ)": 1.69, "rev-vdW-DF2": 1.26, "RPBE": -0.4, "ωB97M-V": 2.16}, {"member": "3", "note": "[surface] + 3 Al(CH₃)₃ → [vacancy] + Ga(CH₃)₃ + 3 AlF(CH₃)₂. In r²SCAN+rVV10 the vacancy can heal by 1.2 eV. The whole face can rebuild to a lower form.", "r²SCAN+rVV10": 1.49, "HSE06-D3(BJ)": 0.93, "rev-vdW-DF2": 0.51, "RPBE": -1.1, "ωB97M-V": 1.37}], "agreement": {"margin": 0.03, "all methods but RPBE": {"on_each_member's_sign": {"agree": 3, "disagree": 0}, "on_each_pair's_order": {"agree": 3, "disagree": 0}}, "all methods": {"on_each_member's_sign": {"agree": 1, "disagree": 2}, "on_each_pair's_order": {"agree": 3, "disagree": 0}}, "HSE06-D3(BJ) against r²SCAN+rVV10": {"on_each_member's_sign": {"agree": 3, "disagree": 0}, "on_each_pair's_order": {"agree": 3, "disagree": 0}, "mean_difference": -0.573, "mean_absolute_difference_as_percent_of_the_mean_size": 24.2, "mean_absolute_difference_in_changes_between_members_as_percent_of_their_mean_size": 1.6}, "rev-vdW-DF2 against r²SCAN+rVV10": {"on_each_member's_sign": {"agree": 3, "disagree": 0}, "on_each_pair's_order": {"agree": 3, "disagree": 0}, "mean_difference": -0.997, "mean_absolute_difference_as_percent_of_the_mean_size": 42.1, "mean_absolute_difference_in_changes_between_members_as_percent_of_their_mean_size": 1.6}, "ωB97M-V against r²SCAN+rVV10": {"on_each_member's_sign": {"agree": 3, "disagree": 0}, "on_each_pair's_order": {"agree": 3, "disagree": 0}, "mean_difference": -0.103, "mean_absolute_difference_as_percent_of_the_mean_size": 4.4, "mean_absolute_difference_in_changes_between_members_as_percent_of_their_mean_size": 1.6}, "RPBE against r²SCAN+rVV10": {"on_each_member's_sign": {"agree": 1, "disagree": 2}, "on_each_pair's_order": {"agree": 3, "disagree": 0}, "mean_difference": -2.65, "mean_absolute_difference_as_percent_of_the_mean_size": 112.0, "mean_absolute_difference_in_changes_between_members_as_percent_of_their_mean_size": 6.4}}}]}